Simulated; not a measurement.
{"formula": "Li2ZnSe2", "space_group": "P3m1", "property": "relaxed structure and formation energy", "method": {"name": "r²SCAN+rVV10", "program": "dft", "known_error": "On layered crystals in our tests, it missed measured formation enthalpies by 0.08 eV per atom and volumes by 1.9% on average. Its competing phases and elements may have used any of our builds. Put on one zero, their energies agreed within 0.13 meV per atom in nine of ten, but about one magnetic run in fifty ended in another state."}, "notes": ["A learned potential took the relaxation's first steps, and DFT finished it. No distortion of lower symmetry was looked for, except any that an order of spins or orbitals brings, so the crystal may be unstable against one.", "The hull is built from a list of measured and predicted phases of these elements, in the same method. Most of those were relaxed by a learned potential and then loosely by DFT, which in a few left the potential's cell as it was.", "A label such as Li1 counts that element's sites, in the structure's order.", "The formation energy is relative to bcc Li, hcp Zn and trigonal Se.", "The gap in r²SCAN+rVV10 is typically 20 to 30% too narrow, by our tests."], "structure": {"cell": {"a": 4.051, "c": 6.596}, "sites": [["Li", "1a", 0, 0, 0], ["Li", "1b", "1/3", "2/3", 0.3002], ["Zn", "1c", "2/3", "1/3", 0.7385], ["Se", "1a", 0, 0, 0.6034], ["Se", "1c", "2/3", "1/3", 0.112]], "relaxed_in": "r²SCAN+rVV10", "before_relaxation": {"source": "a calculated one, made by putting other elements into a structure from the Materials Project or the Crystallography Open Database and relaxing it with the learned potential PET-OMat", "space_group": "P3m1", "cell": {"a": 4.091, "c": 6.797}, "sites": [["Li", "1a", 0, 0, 0], ["Li", "1b", "1/3", "2/3", 0.2918], ["Zn", "1c", "2/3", "1/3", 0.7455], ["Se", "1a", 0, 0, 0.6122], ["Se", "1c", "2/3", "1/3", 0.1154]]}}, "values": {"formation_energy_eV_per_atom": -1.149, "energy_above_hull_meV_per_atom": 35, "cohesive_energy_eV_per_atom": 3.21, "band_gap_eV": 2.03, "gap_is_direct": true, "least_direct_gap_eV": 2.03, "density_g_per_cm3": 4.2, "volume_Å3_per_atom": 18.75, "magnetic_order": "none", "dimensions_of_bonding": 3, "is_polar": true, "nearest_neighbours_Å": {"Li–Se": 2.45, "Zn–Se": 2.46}, "neighbours": {"Li1": "4 Se (3 at 2.45 and 1 at 2.62 Å) and 3 Zn at 2.91 Å [LiSe₄ tetrahedron]", "Li2": "6 Se (3 at 2.65 and 3 at 3.08 Å) and 3 Li at 3.06 Å [LiSe₆ octahedron, uneven bonds, angles 82 to 100°]", "Zn": "4 Se (1 at 2.46 and 3 at 2.50 Å) and 3 Li at 2.91 Å [ZnSe₄ tetrahedron]", "Se1": "3 Zn at 2.50 Å and 4 Li (1 at 2.62 and 3 at 3.08 Å)", "Se2": "6 Li (3 at 2.45 and 3 at 2.65 Å) and 1 Zn at 2.46 Å"}, "lowest_mixture_of_other_formulas": [{"formula": "Li2Se", "space_group": "Fm-3m", "share_of_atoms": 0.6, "formation_energy_eV_per_atom": -1.42, "structure_is_from": "the Materials Project"}, {"formula": "ZnSe", "space_group": "F-43m", "share_of_atoms": 0.4, "formation_energy_eV_per_atom": -0.828, "structure_is_from": "the Materials Project"}], "energy_above_that_mixture_meV_per_atom": 35}, "notes_on_the_results": {"notes": ["Through its 4 Se, Li1 shares edges with 3 Li and 3 Zn, and corners with 12 Li (Li–Se–Li 111 to 170°). Through its 6 Se, Li2 shares edges with 9 Li and 3 Zn, and corners with 6 Li (Li–Se–Li 131 to 170°) and 6 Zn. Through its 4 Se, Zn shares edges with 6 Li, and corners with 6 Li and 6 Zn (Zn–Se–Zn 108°).", "The strongest bonds, judged by their lengths, form layers, but the longer bonds between those, of which the shortest is Li–Se at 3.08 Å, add up to enough for the network to count as three-dimensional. They wouldn't if all were about 0.1 Å longer, so calling it three-dimensional says little about how firmly the layers hold.", "Another structure of this formula, one built by analogy with a form of Na₂ZnSe₂, in space group Ibam, lies 60 meV per atom above the crystal.", "No moments survive from a start with parallel spins.", "The band gap is direct, at Γ."]}, "run_times": {"relaxation_and_ground_state": ["r²SCAN+rVV10 single point (5 atoms, 144 k-points, spin-polarised): 7 s on 4 vCPUs (Intel Xeon).", "r²SCAN+rVV10 relaxation, 2 runs (5 atoms): 14 s (144 k-points, 7 steps) and 17 s (450 k-points, 4 steps) on 4 vCPUs (Intel Xeon).", "r²SCAN+rVV10 single point with band energies, 2 runs (5 atoms, 144 k-points): 7 s (bands at 4 k-points) and 13 s (bands at 103 k-points) on 4 vCPUs (Intel Xeon).", "Together these used 3.9 vCPU-minutes."]}}